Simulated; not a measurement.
{"series": "A vacancy on P's site in different crystals, at a charge of +1, as a scatterer of heat", "what_changes": "the host, in order of its own conductivity", "about": "These values are gathered from the members' own records, and the series may have further members that aren't given here. A pair of members is compared in the methods that have both. The methods disagree on it if two put it in opposite orders, each by more than any stated margin, and it's otherwise too close to tell if one is within that margin. Signs are counted likewise. A percentage is null where the mean size is within the margin. Agreement between methods doesn't show that they're right.", "quantities": [{"quantity": "the thermal resistivity that 1e20 defects per cm³ add at 300 K, in m K/kW", "methods_and_checks": ["Each value is from VASP's force constants in that method, our T-matrix for one defect, and phono3py's Boltzmann equation, with our own sum over the three lowest branches. HSE06 and PBEsol take part of their force constants from r²SCAN, so the three aren't independent. Scattering by free carriers is left out, and for dopants that give them the measured added resistivity is typically four times r²SCAN's. For other impurities r²SCAN's is typically off by a factor of 1.6, either way. Both missed our pass mark of 1.5. Defects nearly always lower the conductivity, so the tally of signs says little here."], "members": [{"member": "InP", "note": "It's rough in PBEsol, for a reason that its own record gives.", "r²SCAN": 55.4, "HSE06": 51.8, "PBEsol": 66.8}, {"member": "GaP", "note": "It's rough in every method, for a reason that its own record gives.", "r²SCAN": 34.9, "HSE06": 31.2, "PBEsol": 37.3}, {"member": "AlP", "note": "It's rough in every method, for a reason that its own record gives.", "r²SCAN": 18.0, "HSE06": 18.7, "PBEsol": 20.9}, {"member": "BP", "r²SCAN": 4.95, "HSE06": 4.9, "PBEsol": 5.17}], "agreement": {"all methods": {"on_each_member's_sign": {"agree": 4, "disagree": 0}, "on_each_pair's_order": {"agree": 6, "disagree": 0}}, "HSE06 against r²SCAN": {"on_each_member's_sign": {"agree": 4, "disagree": 0}, "on_each_pair's_order": {"agree": 6, "disagree": 0}, "mean_difference": -1.66, "mean_absolute_difference_as_percent_of_the_mean_size": 7.1, "mean_absolute_difference_in_changes_between_members_as_percent_of_their_mean_size": 10.0}, "PBEsol against r²SCAN": {"on_each_member's_sign": {"agree": 4, "disagree": 0}, "on_each_pair's_order": {"agree": 6, "disagree": 0}, "mean_difference": 4.23, "mean_absolute_difference_as_percent_of_the_mean_size": 14.9, "mean_absolute_difference_in_changes_between_members_as_percent_of_their_mean_size": 20.2}}}, {"quantity": "the fall in the conductivity, as a mean over directions, at 300 K with 1e20 defects per cm³, in per cent", "methods_and_checks": ["Each value is from VASP's force constants in that method, our T-matrix for one defect, and phono3py's Boltzmann equation, with our own sum over the three lowest branches. HSE06 and PBEsol take part of their force constants from r²SCAN, so the three aren't independent. Scattering by free carriers is left out, and for dopants that give them the measured added resistivity is typically four times r²SCAN's. For other impurities r²SCAN's is typically off by a factor of 1.6, either way. Both missed our pass mark of 1.5. Defects nearly always lower the conductivity, so the tally of signs says little here."], "members": [{"member": "InP", "note": "It's rough in PBEsol, for a reason that its own record gives.", "r²SCAN": 77.9, "HSE06": 78.4, "PBEsol": 77.8}, {"member": "GaP", "note": "It's rough in every method, for a reason that its own record gives.", "r²SCAN": 78.2, "HSE06": 77.9, "PBEsol": 78.6}, {"member": "AlP", "note": "It's rough in every method, for a reason that its own record gives.", "r²SCAN": 65.9, "HSE06": 66.6, "PBEsol": 63.8}, {"member": "BP", "r²SCAN": 69.1, "HSE06": 71.5, "PBEsol": 71.1}], "agreement": {"margin": 1.0, "all methods": {"on_each_member's_sign": {"agree": 4, "disagree": 0}, "on_each_pair's_order": {"agree": 5, "disagree": 0, "too_close_to_tell": 1}}, "HSE06 against r²SCAN": {"on_each_member's_sign": {"agree": 4, "disagree": 0}, "on_each_pair's_order": {"agree": 5, "disagree": 0, "too_close_to_tell": 1}, "mean_difference": 0.825, "mean_absolute_difference_as_percent_of_the_mean_size": 1.3, "mean_absolute_difference_in_changes_between_members_as_percent_of_their_mean_size": 18.2}, "PBEsol against r²SCAN": {"on_each_member's_sign": {"agree": 4, "disagree": 0}, "on_each_pair's_order": {"agree": 5, "disagree": 0, "too_close_to_tell": 1}, "mean_difference": 0.05, "mean_absolute_difference_as_percent_of_the_mean_size": 1.6, "mean_absolute_difference_in_changes_between_members_as_percent_of_their_mean_size": 28.0}}}]}